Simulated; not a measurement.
{"formula": "Mg6ZnAl", "space_group": "P-6m2", "property": "optical response and colour of a metal", "method": {"name": "r²SCAN", "program": "dft", "known_error": "In our tests on 21 metals, its reflectance near 633 nm missed the measured one by 4 percentage points in the median, but by 19 to 28 in copper, TiN and AuAl₂, and in an earlier test by 38 in VN."}, "notes": ["The spectrum is that of independent particles, without local fields or spin–orbit coupling. The free electrons' damping isn't calculated, but taken as 0.1 eV. The transitions between bands are smeared by 0.1 eV, and their lifetimes, which would smooth peaks and dips, are left out.", "A reflectance is a flat surface's at normal incidence, and the colour is that of its mirror reflection in daylight. They and ε are means over polarisations. The film is free-standing and has that mean ε, and the sunlight is AM1.5G. The sphere is far smaller than the wavelength, and a value for a range is a mean over photon energy.", "The lowest plasmon is taken as the first energy at which ε₁ rises through zero with an ε₂ under 2, or under 5 if that zero is sharp. The strongest peak of energy loss can lie far higher. Over 8 eV ε₁ often grazes zero, so the plasmon can be many eV wide, and another zero could have counted. Its energy hasn't been tested against measurement."], "values": {"unscreened_plasma_energy_of_free_electrons_eV": 6.14, "least_unscreened_plasma_energy_over_polarisations_eV": 5.99, "polarisation_of_plasmon_and_onset": "none, as they are those of the mean ε", "lowest_plasmon_eV": 11.81, "interband_onset_eV": null, "reflectance_percent": {"450 nm": 87, "550 nm": 86, "633 nm": 86, "650 nm": 86}, "permittivity_at_633_nm": {"ε1": -34, "ε2": 18}, "interband_ε2": {"0.5 eV": 142, "0.75 eV": 110, "1 eV": 92, "1.25 eV": 48, "1.5 eV": 32, "2 eV": 16, "3 eV": 4.7, "5 eV": 0.81}, "plasmonic_quality_−ε1/ε2_at_633_nm": 1.9, "colour_CIELAB": {"L*": 94, "a*": 0, "b*": -1, "C*": 1}, "sunlight_absorbed_by_an_opaque_piece_percent": 14, "daylight_through_a_10_nm_film_percent": 17, "width_of_hyperbolic_range_eV": 0.0, "absorption_of_a_small_sphere_in_water_um2_per_um3": {"400 to 700 nm": 5.5, "700 to 1350 nm": 1.5}, "mean_interband_ε2_from_800_to_2500_nm": 80}, "structure": {"cell": {"a": 6.144, "c": 4.928}, "sites": [["Mg", "3j", 0.4973, 0.5027, 0], ["Mg", "3k", 0.8374, 0.1626, 0.5], ["Zn", "1a", 0, 0, 0], ["Al", "1d", "1/3", "2/3", 0.5]], "relaxed_in": "r²SCAN", "starting_structure": "a guess, made by putting other elements into a known structure and scaling its cell"}, "ground_state": {"method": "r²SCAN", "program": "dft", "energy_above_hull_meV_per_atom": 29, "magnetic_order": "none"}, "notes_on_the_results": {"notes": ["The free electrons' plasma energy is 6.14 eV (6.2 across c and 6.0 along c). With the transitions between bands, the lowest plasmon lies at 11.81 eV, where the mean ε₁ rises through zero and ε₂, with the free electrons' part, is 0.12.", "The mean ε₂ of the transitions between bands is already over 1 at 0.3 eV, the lowest energy that is looked at, so no onset is given. But it falls under 1 higher up. Counting only energies below 5 eV, it stays there longest from 4.73 eV, and that stretch lasts up to 19 eV, as far as is looked. A clear window, in which it stays under 1 just above the plasmon, is looked for only where the plasmon lies under 5 eV.", "The absorption of a small sphere of it in water has no strong, clear peak between 0.5 and 5 eV, but rises to 150 μm² per μm³ by 5 eV. The sphere's plasmon needs ε₁ near −3.5 and a small ε₂."]}, "run_times": {"this_property": ["r²SCAN single point with independent-particle optics (8 atoms, 441 k-points, 88 bands, k·p interpolation between the k-points): 89 s on 4 vCPUs (AMD EPYC)."]}}